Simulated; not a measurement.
{"formula": "C8H8Cl2CoN2S2", "space_group": "C2/c", "property": "phonon spectrum", "method": {"name": "harmonic phonons by finite displacements in r²SCAN+rVV10", "program": "The DFT code for the forces and phonopy 4.13 for the interpolation, with our own scripts for the force constants and sums", "known_error": "In our tests of r²SCAN on magnetic insulators, mostly with a U, the highest optical frequency at Γ, without any longitudinal shift, was typically 1% from the measured one and at worst 35% (17 crystals), and the entropy, which lacks the spins' part, up to 22% too low (4)."}, "notes": ["The force constants are from frozen waves at 6 distinct wavevectors, on a superlattice that is at least 14 Å across.", "The LO–TO splitting is from Born charges and ε∞ found by perturbation theory with PBEsol+U, on the crystal as relaxed in PBEsol+U, with a U of 3.32 eV on Co, so the longitudinal modes and the highest frequency are less sure than the rest.", "The sums over the modes are given whether or not the crystal survives to each temperature, and leave out anharmonicity, thermal expansion and the spins' part.", "An instability between the calculated wavevectors could be missed, as could a weak one to a uniform strain.", "The Debye temperature is that of a Debye spectrum with the same mean frequency, and can lie far from the usual one, which rests on the sound waves.", "The dispersion's lines are in the reciprocal axes of the conventional cell, and run from Γ up to the wave that doubles the primitive cell. A point with * is interpolated, which is least sure for the lowest branches, and can make a real mode imaginary. At ζ = 0 the longitudinal modes have their shift for that direction. Only the lowest and the highest modes are listed, and … stands for the rest.", "Wavevectors q are in the reciprocal axes of the conventional cell. After ≡ comes the shortest equivalent one.", "The remaining notes are on the crystal's structure and ground state.", "Without a U, the gap in r²SCAN+rVV10 of a compound with moments on an open d shell can be several times too narrow.", "r²SCAN+rVV10 can choose the wrong magnetic order, or give one to a crystal that really has none."], "caution": "Some of these results are doubtful; see the notes after them.", "structure": {"cell": {"a": 10.34, "b": 15.389, "c": 7.285, "beta": 102.85}, "sites": [["N", "8f", 0.2458, 0.1592, 0.1316], ["H", "4e", 0, 0.3266, 0.25], ["H", "4e", 0, 0.6482, 0.25], ["H", "8f", 0.1572, 0.1892, 0.0828], ["H", "8f", 0.2004, 0.4063, 0.41], ["H", "8f", 0.1906, 0.3122, 0.7577], ["Co", "4e", 0, 0.8744, 0.25], ["C", "4e", 0, 0.3969, 0.25], ["C", "4e", 0, 0.5778, 0.25], ["C", "8f", 0.1123, 0.4417, 0.3409], ["C", "8f", 0.1142, 0.4674, 0.838], ["C", "8f", 0.2369, 0.4206, 0.9246], ["S", "8f", 0.1487, 0.0284, 0.907], ["Cl", "8f", 0.0762, 0.2123, 0.5499]], "relaxed_in": "r²SCAN+rVV10", "starting_structure": "a measured one from the Crystallography Open Database"}, "values": {"has_imaginary_modes": null, "highest_frequency_cm-1": 3490, "optical_frequencies_at_gamma_cm-1": [54, 58, 60, 66, 81, 81, 82, 87, 88, 90, 91, 96, 100, 109, 110, 114, 118, 124, 126, 130, 138, 139, 144, 146, 152, 184, 190, 191, 197, 211, 212, 228, 230, 297, 297, 308, 312, 317, 319, 362, 362, 386, 387, 399, 401, 410, 411, 476, 482, 482, 488, 534, 536, 558, 558, 612, 617, 645, 651, 673, 674, 677, 694, 694, 695, 705, 711, 711, 719, 721, 725, 747, 748, 829, 837, 873, 876, 906, 906, 964, 966, 975, 976, 1013, 1014, 1022, 1023, 1125, 1125, 1161, 1161, 1174, 1176, 1201, 1202, 1280, 1287, 1302, 1309, 1341, 1342, 1381, 1383, 1449, 1451, 1452, 1456, 1470, 1476, 1518, 1518, 1603, 1605, 1621, 1622, 1652, 1655, 1658, 1662, 3167, 3167, 3169, 3170, 3175, 3175, 3199, 3199, 3343, 3345, 3353, 3355, 3473, 3474, 3485, 3489], "frequencies_at_zone_boundary_cm-1": {"q = (1/2, 1/2, 1/2)": [25, 38, 42, 48, 56, 62, 71, 71, 78, 86, 87, 88, 90, 91, 93, 101, 107, 111, 118, 122, 124, 127, 134, 135, 136, 142, 145, 156, 183, 186, 192, 193, 211, 211, 230, 231, 295, 300, 309, 316, 319, 321, 362, 362, 386, 387, 399, 401, 411, 411, 479, 480, 484, 486, 536, 536, 558, 558, 613, 617, 645, 650, 671, 677, 678, 690, 694, 695, 706, 709, 718, 722, 724, 726, 747, 748, 833, 835, 874, 875, 906, 907, 964, 966, 975, 976, 1013, 1013, 1022, 1023, 1125, 1125, 1161, 1162, 1175, 1175, 1201, 1202, 1282, 1285, 1304, 1308, 1342, 1342, 1382, 1382, 1449, 1450, 1453, 1457, 1472, 1474, 1518, 1518, 1604, 1604, 1621, 1621, 1653, 1658, 1660, 1662, 3167, 3167, 3169, 3170, 3175, 3175, 3199, 3199, 3344, 3348, 3354, 3354, 3474, 3474, 3484, 3490], "q = (1, 0, 0) ≡ (0, 1, 0)": [30, 38, 43, 47, 48, 65, 67, 70, 74, 76, 80, 88, 91, 93, 98, 101, 109, 113, 116, 124, 125, 126, 130, 133, 139, 145, 146, 158, 180, 189, 190, 197, 211, 212, 228, 233, 299, 300, 309, 310, 319, 319, 362, 363, 386, 387, 400, 400, 410, 411, 478, 480, 483, 487, 536, 536, 559, 559, 612, 616, 645, 664, 669, 680, 682, 686, 693, 697, 702, 708, 721, 721, 721, 724, 746, 749, 830, 836, 873, 877, 906, 906, 963, 966, 975, 976, 1013, 1013, 1022, 1022, 1125, 1126, 1162, 1162, 1175, 1176, 1201, 1201, 1283, 1283, 1304, 1306, 1341, 1342, 1381, 1383, 1449, 1451, 1451, 1457, 1475, 1476, 1518, 1518, 1603, 1606, 1620, 1622, 1652, 1658, 1661, 1664, 3167, 3167, 3169, 3170, 3175, 3175, 3199, 3199, 3343, 3352, 3356, 3360, 3474, 3474, 3485, 3490], "q = (1/2, 1/2, 0)": [35, 37, 47, 48, 58, 65, 69, 70, 78, 80, 91, 92, 97, 97, 99, 105, 109, 110, 122, 125, 130, 139, 139, 141, 144, 146, 159, 170, 172, 175, 189, 190, 200, 201, 218, 223, 289, 290, 310, 311, 339, 341, 347, 349, 392, 392, 399, 401, 410, 410, 481, 482, 483, 486, 542, 543, 550, 551, 614, 616, 649, 655, 671, 674, 683, 689, 692, 694, 699, 708, 719, 720, 722, 722, 750, 753, 830, 837, 871, 873, 906, 907, 965, 968, 975, 976, 1013, 1013, 1022, 1023, 1125, 1125, 1161, 1162, 1174, 1176, 1202, 1202, 1286, 1293, 1303, 1303, 1342, 1343, 1382, 1383, 1449, 1450, 1456, 1460, 1469, 1470, 1518, 1518, 1603, 1605, 1621, 1623, 1654, 1655, 1660, 1660, 3167, 3167, 3169, 3170, 3175, 3175, 3199, 3199, 3347, 3348, 3350, 3352, 3479, 3479, 3484, 3484], "q = (0, 0, 1/2)": [36, 36, 53, 53, 68, 68, 76, 76, 81, 81, 86, 86, 92, 92, 103, 103, 109, 109, 119, 119, 136, 136, 138, 138, 145, 145, 162, 162, 174, 174, 189, 189, 200, 200, 220, 220, 290, 290, 314, 314, 338, 338, 348, 348, 392, 392, 400, 400, 410, 410, 481, 481, 484, 484, 542, 542, 550, 550, 614, 614, 647, 647, 673, 673, 686, 686, 693, 693, 705, 705, 721, 721, 725, 725, 752, 752, 834, 834, 872, 872, 906, 906, 966, 966, 976, 976, 1013, 1013, 1023, 1023, 1125, 1125, 1161, 1161, 1175, 1175, 1202, 1202, 1290, 1290, 1303, 1303, 1342, 1342, 1382, 1382, 1450, 1450, 1458, 1458, 1470, 1470, 1518, 1518, 1604, 1604, 1621, 1621, 1655, 1655, 1660, 1660, 3167, 3167, 3170, 3170, 3175, 3175, 3199, 3199, 3349, 3349, 3350, 3350, 3480, 3480, 3482, 3482], "q = (1, 0, 1/2) ≡ (0, 1, 1/2)": [38, 38, 53, 53, 56, 56, 64, 64, 80, 80, 94, 94, 97, 97, 109, 109, 113, 113, 116, 116, 132, 132, 136, 136, 144, 144, 166, 166, 174, 174, 189, 189, 201, 201, 220, 220, 288, 288, 313, 313, 339, 339, 348, 348, 392, 392, 400, 400, 410, 410, 482, 482, 484, 484, 543, 543, 551, 551, 614, 614, 647, 647, 674, 674, 684, 684, 692, 692, 709, 709, 719, 719, 726, 726, 752, 752, 833, 833, 871, 871, 906, 906, 966, 966, 976, 976, 1013, 1013, 1022, 1022, 1125, 1125, 1162, 1162, 1175, 1175, 1203, 1203, 1289, 1289, 1301, 1301, 1342, 1342, 1382, 1382, 1449, 1449, 1458, 1458, 1470, 1470, 1519, 1519, 1604, 1604, 1622, 1622, 1656, 1656, 1660, 1660, 3167, 3167, 3170, 3170, 3175, 3175, 3199, 3199, 3348, 3348, 3351, 3351, 3480, 3480, 3482, 3482]}, "dispersion_cm-1": {"(ζ, 0, 0)": {"ζ = 0": [0, 0, 0, 54, 58, 60, 67, 81, 81, 83, 87, 88, 90, 91, 96, 100, 109, "…", 3355, 3474, 3485, 3486, 3489], "ζ = 1/2*": [32, 35, 52, 52, 59, 63, 64, 70, 78, 82, 88, 90, 97, 98, 103, "…", 3349, 3353, 3479, 3479, 3483, 3486], "ζ = 1": [30, 38, 43, 47, 48, 65, 67, 70, 74, 76, 80, 88, 91, 93, 98, "…", 3360, 3474, 3474, 3485, 3490]}, "(0, ζ, 0)": {"ζ = 0": [0, 0, 0, 54, 58, 60, 66, 81, 81, 82, 87, 88, 91, 91, 96, 99, 109, "…", 3362, 3473, 3474, 3485, 3489], "ζ = 1/2*": [16, 25, 34, 53, 57, 60, 62, 73, 75, 80, 86, 86, 93, 95, 96, "…", 3361, 3474, 3474, 3485, 3489], "ζ = 1": [30, 38, 43, 47, 48, 65, 67, 70, 74, 76, 80, 88, 91, 93, 98, "…", 3360, 3474, 3474, 3485, 3490]}, "(0, 0, ζ)": {"ζ = 0": [0, 0, 0, 54, 58, 60, 66, 81, 81, 83, 87, 88, 90, 91, 96, 100, 109, "…", 3356, 3474, 3480, 3485, 3489], "ζ = 1/4*": [23, 24, 52, 55, 59, 69, 70, 78, 79, 83, 85, 90, 90, 91, 98, "…", 3355, 3476, 3480, 3484, 3486], "ζ = 1/2": [36, 36, 53, 53, 68, 68, 76, 76, 81, 81, 86, 86, 92, 92, 103, 103, 109, 109, 119, 119, 136, 136, 139, 139, 145, 145, 162, 162, 174, 174, "…", 3199, 3199, 3349, 3349, 3350, 3350, 3480, 3480, 3482, 3482]}}, "density_of_states": {"bin_width_cm-1": 200, "percent_of_modes": [23, 11, 8, 13, 7, 7, 7, 6, 6, 0, 0, 0, 0, 0, 0, 6, 3, 3]}, "mean_frequency_cm-1": 990, "mean_frequency_by_element_cm-1": {"N": 662, "H": 1688, "Co": 188, "C": 863, "S": 280, "Cl": 146}, "debye_temperature_of_the_mean_frequency_K": 1899, "widest_gap_cm-1": 1503, "branch_groups": [{"branches": 36, "range_cm-1": [0, 233], "kinetic_energy_percent": {"Cl": 26, "C": 25, "S": 18, "N": 14, "Co": 11}}, {"branches": 8, "range_cm-1": [288, 364], "kinetic_energy_percent": {"Cl": 31, "S": 27, "Co": 23, "C": 11}}, {"branches": 2, "range_cm-1": [386, 392], "kinetic_energy_percent": {"C": 47, "S": 28, "H": 15}}, {"branches": 2, "range_cm-1": [399, 401], "kinetic_energy_percent": {"C": 45, "N": 28, "H": 19}}, {"branches": 2, "range_cm-1": [410, 411], "kinetic_energy_percent": {"C": 48, "N": 27, "H": 18}}, {"branches": 4, "range_cm-1": [476, 488], "kinetic_energy_percent": {"C": 52, "S": 22, "H": 16, "N": 10}}, {"branches": 2, "range_cm-1": [534, 543], "kinetic_energy_percent": {"C": 49, "N": 24, "H": 13, "S": 13}}, {"branches": 2, "range_cm-1": [550, 559], "kinetic_energy_percent": {"C": 55, "N": 23, "S": 13}}, {"branches": 2, "range_cm-1": [612, 617], "kinetic_energy_percent": {"C": 79, "H": 16}}, {"branches": 14, "range_cm-1": [644, 727], "kinetic_energy_percent": {"H": 58, "C": 34}}, {"branches": 2, "range_cm-1": [746, 754], "kinetic_energy_percent": {"C": 56, "S": 19, "N": 14, "H": 11}}, {"branches": 2, "range_cm-1": [829, 840], "kinetic_energy_percent": {"H": 68, "C": 32}}, {"branches": 2, "range_cm-1": [870, 877], "kinetic_energy_percent": {"C": 55, "H": 29, "S": 12}}, {"branches": 2, "range_cm-1": [906, 907], "kinetic_energy_percent": {"H": 60, "C": 40}}, {"branches": 4, "range_cm-1": [963, 976], "kinetic_energy_percent": {"H": 57, "C": 40}}, {"branches": 2, "range_cm-1": [1013, 1014], "kinetic_energy_percent": {"C": 90, "H": 10}}, {"branches": 2, "range_cm-1": [1022, 1023], "kinetic_energy_percent": {"H": 74, "C": 26}}, {"branches": 2, "range_cm-1": [1125, 1126], "kinetic_energy_percent": {"H": 56, "C": 44}}, {"branches": 2, "range_cm-1": [1161, 1163], "kinetic_energy_percent": {"H": 54, "C": 42}}, {"branches": 2, "range_cm-1": [1174, 1176], "kinetic_energy_percent": {"C": 50, "H": 39, "N": 11}}, {"branches": 2, "range_cm-1": [1201, 1203], "kinetic_energy_percent": {"H": 91}}, {"branches": 2, "range_cm-1": [1280, 1295], "kinetic_energy_percent": {"C": 57, "H": 34}}, {"branches": 2, "range_cm-1": [1301, 1309], "kinetic_energy_percent": {"C": 61, "H": 31}}, {"branches": 2, "range_cm-1": [1341, 1343], "kinetic_energy_percent": {"H": 59, "C": 39}}, {"branches": 2, "range_cm-1": [1381, 1383], "kinetic_energy_percent": {"C": 75, "H": 24}}, {"branches": 4, "range_cm-1": [1449, 1461], "kinetic_energy_percent": {"C": 70, "H": 20, "N": 10}}, {"branches": 2, "range_cm-1": [1469, 1477], "kinetic_energy_percent": {"C": 65, "H": 22, "N": 13}}, {"branches": 2, "range_cm-1": [1518, 1519], "kinetic_energy_percent": {"C": 61, "H": 39}}, {"branches": 2, "range_cm-1": [1603, 1606], "kinetic_energy_percent": {"C": 88, "H": 12}}, {"branches": 2, "range_cm-1": [1620, 1623], "kinetic_energy_percent": {"C": 86, "H": 14}}, {"branches": 4, "range_cm-1": [1651, 1664], "kinetic_energy_percent": {"H": 76, "N": 18}}, {"branches": 6, "range_cm-1": [3167, 3175], "kinetic_energy_percent": {"H": 92}}, {"branches": 2, "range_cm-1": [3199, 3199], "kinetic_energy_percent": {"H": 91}}, {"branches": 4, "range_cm-1": [3343, 3362], "kinetic_energy_percent": {"H": 96}}, {"branches": 4, "range_cm-1": [3473, 3490], "kinetic_energy_percent": {"H": 91}}], "zero_point_energy_meV_per_atom": 184.1, "vibrational_free_energy_meV_per_atom": {"50 K": 184, "100 K": 182, "200 K": 175, "298 K": 163, "600 K": 104, "1000 K": -14}, "vibrational_entropy_J_per_K_mol_atoms": {"50 K": 1.8, "100 K": 4.7, "200 K": 9.5, "298 K": 13.6, "600 K": 23.5, "1000 K": 33.1}, "isochoric_heat_capacity_J_per_K_mol_atoms": {"50 K": 2.9, "100 K": 5.5, "200 K": 8.8, "298 K": 11.5, "600 K": 16.9, "1000 K": 20.3}, "isochoric_specific_heat_at_298_K_J_per_g_K": 0.811, "mean_on_site_force_constant_N_per_m": {"N": 865, "H": 245, "Co": 168, "C": 755, "S": 237, "Cl": 63}, "rms_displacement_along_one_axis_at_298_K_Å": null, "rms_displacement_along_one_axis_at_0_K_Å": null, "rms_displacement_by_axis_at_298_K_Å": null}, "ground_state": {"method": "r²SCAN+rVV10", "program": "dft", "energy_above_hull_meV_per_atom": 228, "magnetic_order": "ferromagnetic", "kind_of_order_is_decided_in_this_method": false}, "notes_on_the_results": {"notes": ["The optical frequencies at Γ are without the shift of the longitudinal modes, which takes none above the highest.", "The zone's boundary is listed only where a wave doubles the cell. The softest mode there has 26% of its kinetic energy on Cl, 23% on C, 20% on Co, 16% on S and 12% on N. H moves furthest.", "A mode at Γ or on the zone's boundary is too soft, beside the calculation's noise, to be sure of its frequency or that it's real, so the displacements are unsettled and may be far off, and the sums at 50 to 200 K are less sure than the rest.", "The forces are those of its calculated ferromagnetic order at 0 K.", "The remaining notes are on the crystal's structure and ground state.", "Its volume ends 5% smaller than in the measured structure from which it began. The calculation leaves out thermal and zero-point expansion.", "The magnetic order is undecided, since the lowest states are too close to rank with confidence.", "The gap depends on the order: in r²SCAN+rVV10 and on the same k-points, another state, with opposed spins and no net moment, has a gap that is 0.05 eV wider."]}, "run_times": {"this_property": ["r²SCAN+rVV10 single point, 323 runs (spin-polarised): from 26 s (46 atoms, 48 k-points) to 5.7 min (92 atoms, 24 k-points) on 16 vCPUs, summing to 6.4 h.", "PBEsol+U single point, 2 runs (46 atoms, 24 k-points, spin-polarised): 9 to 12 s each on 16 vCPUs (AMD EPYC).", "PBEsol+U search for the lowest filling of the orbitals (46 atoms, 6 k-points, spin-polarised, light settings): 78 s on 4 vCPUs (Intel Xeon).", "PBEsol+U relaxation, 3 runs (46 atoms, spin-polarised): from 11 s (18 k-points, 2 steps) to 51 s (24 k-points, 16 steps) on 16 vCPUs (AMD EPYC), summing to 1.7 min.", "PBEsol+U single point with band energies, 3 runs (46 atoms, 80 k-points, spin-polarised): from 32 s (bands at 46 k-points) to 43 s (bands at 25 k-points) on 16 vCPUs, summing to 1.9 min.", "PBEsol+U DFPT permittivity and Born charges with their ground state (46 atoms, 24 k-points, further k-points of its own for the field's response, spin-polarised): 2.5 min on 16 vCPUs (Intel Xeon).", "phonopy, phonon spectrum and thermal properties from given force constants (46 atoms): 15 s on 4 vCPUs (AMD EPYC).", "phonopy, phonon density of states from given force constants (46 atoms): 6 s on 4 vCPUs (AMD EPYC).", "phonopy, phonon dispersion from given force constants (46 atoms): 3 s on 4 vCPUs (AMD EPYC).", "Together these used 104 vCPU-hours."]}}